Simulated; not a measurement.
{"formula": "CsSbS2", "space_group": "P2_1/c", "property": "an insulator's quasiparticle gap, as photoemission measures it", "method": {"name": "G₀W₀, starting from the crystal as relaxed in r²SCAN+rVV10", "program": "dft", "settings": {"start": "r²SCAN"}, "as_run": ["G₀W₀ from r²SCAN, by the DFT code, on the structure that r²SCAN+rVV10 relaxed in the DFT code, with the screening's full dependence on frequency and without spin–orbit coupling or phonons."], "by_quantity": ["band gap, least direct gap: G₀W₀ from r²SCAN"], "in_general": "One step of many-body perturbation theory corrects a starting functional's band edges for screened exchange and correlation. Excitons, phonons and spin–orbit coupling, which usually lower absorption edges, are left out. Started from r²SCAN it averaged 0.1 eV above 24 simple solids' measured gaps, and started from HSE06 0.3, scattering by 0.2. From r²SCAN, shallow filled d levels left gaps too narrow, by 1.4 eV in CuCl and 0.5 in ZnO, probably partly because our basis is incomplete. The DFT code calculates the quasiparticle levels. Our own scripts extrapolate them in plane waves and k-points, interpolate the corrections onto the crystal's denser bands, and for heavy atoms may estimate spin–orbit coupling from its effect in r²SCAN."}, "notes": ["G₀W₀ from r²SCAN, by the DFT code, on the structure that r²SCAN+rVV10 relaxed in the DFT code, with the screening's full dependence on frequency and without spin–orbit coupling or phonons."], "caution": "Some of these results are doubtful; see the notes after them.", "values": {"band_gap_by_G₀W₀_from_r²SCAN_in_eV": 3.13, "least_direct_gap_by_G₀W₀_from_r²SCAN_in_eV": 3.29, "excess_of_the_least_direct_gap_over_the_band_gap_by_G₀W₀_from_r²SCAN_in_eV": 0.16}, "structure": {"cell": {"a": 7.539, "b": 9.802, "c": 7.121, "beta": 102.32}, "sites": [["Cs", "4e", 0.1564, 0.0688, 0.2896], ["Sb", "4e", 0.4059, 0.6675, 0.3617], ["S", "4e", 0.1849, 0.7452, 0.547], ["S", "4e", 0.3174, 0.0655, 0.8019]], "relaxed_in": "r²SCAN+rVV10", "starting_structure": "a measured one from the Crystallography Open Database"}, "notes_on_the_results": {"notes": ["Band gap by G₀W₀: 3.13 eV, indirect, from a point near k = (0.05, 0, 0.34) to the zone-boundary point k = (0.5, 0, 0). The least direct gap is 3.29 eV, at a point near k = (0.5, 0.33, 0). Here k is in the reciprocal axes of the conventional cell.", "In r²SCAN without rVV10, G₀W₀'s two edge states lie 2.19 eV apart. With bare exact exchange in place of r²SCAN's exchange and correlation they would lie 8.1 eV apart, so screening takes back 5.0 eV. The quasiparticles' weights Z are 0.76 at the top and 0.79 at the bottom.", "Convergence: 16 k-points, with the screening and the empty bands cut off at 100 eV, give an unconverged 3.08 eV. Extrapolating the mesh, from 8 and 16 points, changes that by 0.00 eV. Extrapolating the basis, by runs with harder PAW files and cutoffs of up to 260 eV on a coarser mesh, and by a remainder that is fitted to higher cutoffs in small cells, changes it by +0.06 eV. An edge lies between the mesh's points, where the correction is interpolated. The numerical error is about ±0.05 eV, mostly from the basis.", "Spin–orbit coupling narrows r²SCAN's gap by 0.03 eV, and with its effect on each edge G₀W₀ would give about 3.11 eV."], "on_the_method": {"caveats": ["An edge lies between the mesh's points, where the correction is interpolated. The numerical error is about ±0.05 eV, mostly from the basis."], "uncertainty_of_the_calculation": {"band gap": "0.05 eV"}}}, "run_times": {"this_calculation": ["G₀W₀@r²SCAN quasiparticle energies with their ground state, 3 runs (16 atoms): from 39 s (2×2×2 k-mesh, 1,239 bands, 100 eV screening cutoff) to 98 s (16 k-points, 1,239 bands, 100 eV screening cutoff) on 16 vCPUs (Intel Xeon), summing to 3.8 min.", "G₀W₀@r²SCAN quasiparticle energies with their ground state, 2 runs (16 atoms, 2 k-points): 28 s (1,239 bands, 100 eV screening cutoff) and 99 s (1,340 bands, 105 eV screening cutoff) on 4 vCPUs (Intel Xeon).", "G₀W₀@r²SCAN quasiparticle energies with their ground state (16 atoms, 2 k-points, 4,978 bands, 260 eV screening cutoff): 4.7 min on 60 vCPUs (AMD EPYC).", "r²SCAN+rVV10 single point with band energies, 2 runs (16 atoms, 20 k-points): 8 s (bands at 5 k-points) and 10 s (bands at 2 k-points) on 4 vCPUs.", "r²SCAN single point (16 atoms, 20 k-points): 7 s on 4 vCPUs (AMD EPYC).", "r²SCAN single point (16 atoms, 90 k-points): 12 s on 16 vCPUs (Intel Xeon).", "r²SCAN single point with band energies, 2 runs (16 atoms, 20 k-points): 7 s (bands at 61 k-points) and 12 s (bands at 66 k-points) on 16 vCPUs.", "r²SCAN single point with band energies, 2 runs (16 atoms, 20 k-points): 7 s (bands at 4 k-points) and 11 s (bands at 15 k-points) on 4 vCPUs (AMD EPYC).", "r²SCAN+SOC single point with band energies (16 atoms, 20 k-points, with a search for the band edges over many further k-points): 33 s on 16 vCPUs (Intel Xeon).", "Together these used 6.2 vCPU-hours."]}}